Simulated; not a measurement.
{"formula": "Ag4Bi2O5", "space_group": "Pnna", "property": "band gap under pressure", "method": {"name": "r²SCAN, from cells of slightly less and more volume with the shape and atoms relaxed, at 0 K", "program": "dft", "known_error": "In our tests of r²SCAN on nine mostly stiff crystals without moments, the gap's dE/d ln V was on average 1.0 eV from the measured one and its dE/dP 7 meV per GPa, though a soft crystal's error per GPa can be many times that."}, "notes": ["The slopes leave out spin–orbit coupling, which can change them.", "The remaining notes are on the crystal's structure and ground state.", "r²SCAN puts Cu's and Ag's filled d levels too high, so such a compound's gap is typically 0.8 to 1.5 eV too narrow, and can close."], "caution": "Some of these results are doubtful; see the notes after them.", "structure": {"cell": {"a": 14.286, "b": 5.836, "c": 8.73}, "sites": [["Ag", "4c", 0.25, 0, 0.0632], ["Ag", "4d", 0.748, 0.25, 0.25], ["Ag", "8e", 0.0795, 0.511, 0.6427], ["Bi", "8e", 0.1114, 0.5039, 0.0845], ["O", "4c", 0.25, 0, 0.563], ["O", "8e", 0.0444, 0.0536, 0.6271], ["O", "8e", 0.115, 0.6359, 0.4185]], "relaxed_in": "r²SCAN", "starting_structure": "a measured one from the Crystallography Open Database"}, "values": {"gap_slope_with_pressure_meV_per_GPa": null, "gap_slope_with_log_volume_eV": null, "least_direct_gap_slope_with_log_volume_eV": -0.15, "hydrostatic_bulk_modulus_GPa": 39.3}, "ground_state": {"method": "r²SCAN", "program": "dft", "energy_above_hull_meV_per_atom": 6, "band_gap_eV": 2.03, "band_gap_with_spin_orbit_eV": 1.94, "magnetic_order": "none"}, "notes_on_the_results": {"notes": ["With 2% less and more volume (steps of 0.02 in ln V), and the shape and atoms relaxed, the pressure changes by +0.87 and −0.70 GPa, which is a bulk modulus of 39.3 GPa. Each 1% of volume changes a by 0.11%, b by 0.52% and c by 0.37%.", "The r²SCAN gap changes by −2 meV when squeezed and by −7 meV when stretched. Those make no single slope, as the top of the valence bands moves to another k-point when squeezed. The squeezed side alone gives a dE/d ln V of 0.11 eV and the stretched side −0.37, and neither counts as a result.", "The least direct gap changes by +4 meV when squeezed and by −2 meV when stretched, so its dE/d ln V is −0.15 eV and its dE/dP is 3.8 meV per GPa.", "A slope of under 1 eV in the volume is within the method's error, so even its sign is unsure."]}, "run_times": {"this_property": ["r²SCAN relaxation in a fixed cell, 8 runs (44 atoms, 60 k-points): from 51 s (3 steps) to 2.1 min (6 steps) on 16 vCPUs (AMD EPYC), summing to 12 min.", "r²SCAN single point with band energies, 3 runs (44 atoms, 12 k-points, bands at 39 k-points): 32 to 48 s each on 16 vCPUs (AMD EPYC), summing to 1.9 min.", "Together these used 3.6 vCPU-hours."]}}